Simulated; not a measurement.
{"formula": "K3(HF)2(HSO4)(SO4)", "space_group": "C2", "property": "Bader charges", "method": {"name": "r²SCAN, with Bader's analysis of the density", "program": "our DFT code", "known_error": "In our tests on over 100 crystals, our DFT code's and VASP's mean charges of an element differed by 0.01 e in the median, and by about 0.3 e at most, in perchlorates, where our DFT code's match a calculation with all the electrons."}, "notes": ["Sites are numbered by element in the order of the structure's list, and are given only where an element's atoms differ by 0.05 e or more.", "A Bader charge is not an oxidation state: in a salt it's usually smaller, and in an alloy it also counts how the atoms share the space.", "Our own script averages the atoms' charges, and gives any maximum of the density on a bond between two like atoms of a non-metal or metalloid to those atoms.", "The remaining notes are on the crystal's structure and ground state.", "The gap in r²SCAN is typically 20 to 30% too narrow, by our tests."], "structure": {"cell": {"a": 20.543, "b": 6.138, "c": 8.217, "beta": 109.89}, "sites": [["K", "2a", 0, 0, 0], ["K", "2b", 0, 0.227, 0.5], ["K", "4c", 0.16, 0.4495, 0.0707], ["K", "4c", 0.2283, 0.4575, 0.6632], ["H", "4c", 0.0061, 0.4783, 0.1759], ["H", "4c", 0.0816, 0.7635, 0.6523], ["H", "4c", 0.1335, 0.1098, 0.3646], ["S", "4c", 0.0996, 0.7257, 0.3572], ["S", "4c", 0.1524, 0.9511, 0.862], ["O", "4c", 0.0572, 0.6292, 0.1868], ["O", "4c", 0.0789, 0.8552, 0.7521], ["O", "4c", 0.0802, 0.9607, 0.3566], ["O", "4c", 0.0833, 0.6119, 0.4976], ["O", "4c", 0.1452, 0.9946, 0.0297], ["O", "4c", 0.163, 0.1478, 0.7754], ["O", "4c", 0.1729, 0.7065, 0.3778], ["O", "4c", 0.2032, 0.7803, 0.8703], ["F", "4c", 0.0298, 0.36, 0.8373], ["F", "4c", 0.1695, 0.2215, 0.3676]], "relaxed_in": "r²SCAN", "starting_structure": "a measured one from the Crystallography Open Database"}, "values": {"mean_charges_e": {"K": 0.9, "H": 0.71, "S": 4.05, "O": -1.42, "F": -0.8}, "charges_of_unlike_sites_e": {"H1": 0.73, "H2": 0.66, "H3": 0.73, "O1": -1.42, "O2": -1.34, "O3": -1.42, "O4": -1.42, "O5": -1.43, "O6": -1.43, "O7": -1.44, "O8": -1.44}, "mean_basin_volumes_Å3": {"K": 19.7, "H": 1.1, "S": 3.6, "O": 17.1, "F": 17.5}}, "ground_state": {"method": "r²SCAN", "program": "our DFT code", "energy_above_hull_meV_per_atom": 0, "magnetic_order": "none"}, "run_times": {"this_property": ["Our DFT code, r²SCAN single point with Bader charges (36 atoms, 80 k-points): 29 s on 16 vCPUs (AMD EPYC)."]}}